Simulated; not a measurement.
{"formula": "Cs4Pa3Ge4O17", "space_group": "C2/m", "property": "band gap", "method": {"name": "HSE06, without phonons or spin–orbit coupling", "program": "dft", "known_error": "We have no test on such magnets, and in our tests on 44 magnetic insulators of 3d metals HSE06 missed the measured gap by 0.7 eV on average."}, "notes": ["Spin–orbit coupling, which is left out, may narrow this gap, as it does those of UO₃'s forms by 0.4 to 1.0 eV (Wei et al., 2025).", "Without it, HSE06's gaps for four of those are 0.3 to 1.3 eV wider than the measured ones.", "HSE06 with spin–orbit coupling isn't set up here for magnets.", "Coordinates of k are in the reciprocal axes of the conventional cell.", "The remaining notes are on the crystal's structure and ground state.", "Few compounds of Pa have been made, so a missing competing phase is likelier than usual.", "Without a U, r²SCAN can turn an insulating oxide or halide with moments into a metal.", "r²SCAN can give a metal moments that are too large, or that the real one lacks, and can choose the wrong order."], "caution": "The crystal's structure or ground state is in some doubt; see the notes after the results.", "values": {"band_gap_eV": 0.18, "gap_type": "direct", "valence_top_at": "zone-boundary point k = (1, 0, 0)", "conduction_bottom_at": "zone-boundary point k = (1, 0, 0)", "least_direct_gap_eV": 0.18, "band_gap_with_spin_orbit_eV": null, "sizes_of_the_largest_moments_within_atomic_spheres_μB": {"Pa": 0.51}}, "structure": {"cell": {"a": 11.921, "b": 7.855, "c": 12.126, "beta": 107.34}, "sites": [["Cs", "4i", 0.3176, 0, 0.4833], ["Cs", "4i", 0.3471, 0, 0.0695], ["Pa", "2a", 0, 0, 0], ["Pa", "4i", 0.0469, 0, 0.6841], ["Ge", "8j", 0.1622, 0.2917, 0.234], ["O", "2c", 0, 0, 0.5], ["O", "4i", 0.0863, 0, 0.8689], ["O", "4i", 0.3978, 0, 0.7907], ["O", "8j", 0.0934, 0.195, 0.3262], ["O", "8j", 0.1267, 0.1971, 0.098], ["O", "8j", 0.1868, 0.1989, 0.6973]], "relaxed_in": "r²SCAN", "starting_structure": "a guess, made by putting other elements into another crystal's structure, and relaxing or resizing it with learned potentials"}, "ground_state": {"method": "r²SCAN", "program": "dft", "energy_above_hull_meV_per_atom": 0, "band_gap_eV": 0.0, "band_gap_with_spin_orbit_eV": 0.0, "magnetic_order": "ferromagnetic", "kind_of_order_is_decided_in_this_method": false}, "notes_on_the_results": {"notes": ["Both edges belong to the majority spin.", "The valence bands are as high at a point near k = (0, 0.64, 0), to within 0.01 eV.", "The remaining notes are on the crystal's structure and ground state.", "The magnetic order is undecided, since the lowest states are too close to rank with confidence.", "The ground state's Fermi level lies less than 0.1 eV above a gap of about 3.5 eV, with 1 electron between them for every 28 atoms, and about 0.1 eV below a gap of about 0.6 eV, with 2 holes between them for every 28 atoms. A functional without exact exchange, or a high symmetry, can spread out a carrier that the real crystal traps."]}, "run_times": {"this_property": ["HSE06 single point with band energies, 3 runs (28 atoms, 30 k-points, spin-polarised): from 43 min (bands at 10 k-points) to 50 min (bands at 8 k-points) on 32 vCPUs (Intel Xeon), summing to 2.4 h.", "PBEsol+U single point, 2 runs (28 atoms, 4 k-points, spin-polarised): 28 to 49 s each on 4 vCPUs (Intel Xeon).", "PBEsol+U search for the lowest filling of the orbitals (28 atoms, 4 k-points, spin-polarised, light settings): 75 s on 4 vCPUs (Intel Xeon).", "Together these used 76 vCPU-hours."]}}